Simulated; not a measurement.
{"formula": "MgZnSe2", "space_group": "I-42d", "property": "point defect", "of": {"defect": "Se vacancy"}, "method": {"name": "r²SCAN+rVV10 supercell at one k-point, searched from several starting structures in PBEsol, corrected for its size, and set against HSE06's band edges", "program": "VASP 6.6.1, with our DFT code for the band edges and the permittivity, and pydefect 0.10.1 for the correction", "known_error": "Seven anion vacancies' levels were 0.6 eV from measured ones on average; formation energies were 0.5 eV off for Schottky and Frenkel pairs, nearly all in halides, and a like calculation of neutral oxygen vacancies was 0.8 eV off."}, "notes": ["Charges from +2 to −2 were calculated, in a supercell of 48 atoms whose images lie 10.8 Å apart. There, at one mean-value k-point, away from Γ, VASP relaxed 14 defect structures with PBEsol, and then, with r²SCAN+rVV10, the best at each charge that the defect held. A relaxation stops, often at its first step in the second functional, once it is predicted to gain under 4 meV more in the first or 8 meV in the second, and that gain is counted. One that runs out of steps may have up to 50 meV left. The size correction (after Kumagai and Oba) uses a static permittivity of 7.8 to 7.9 by axis.", "The remaining notes are on the crystal's structure and ground state.", "The gap in r²SCAN+rVV10 is typically 20 to 30% too narrow, by our tests."], "caution": "Some of these results are doubtful; see the notes after them.", "values": {"host_band_gap_eV": 3.06, "stable_charges": [2, 0, -1], "transition_levels": [{"charges": "+2/0", "above_valence_band_eV": 1.56, "below_conduction_band_eV": 1.5}, {"charges": "0/-1", "above_valence_band_eV": 2.86, "below_conduction_band_eV": 0.2}], "formation_energy_with_fermi_level_at_valence_band_top_eV": {"+2": -0.63, "+1": 1.1, "0": 2.49, "-1": 5.36, "-2": 8.68}, "formation_energy_with_fermi_level_in_mid_gap_eV": 2.43, "growth_for_these_energies": {"favours_the_defect": "most", "chemical_potentials_from_elements_at_0_K_eV": {"Se": -1.66}, "in_equilibrium_with": ["the phases into which the crystal would decompose, in its place", "elemental Zn", "solid MgSe from the Materials Project"]}, "opposite_growth": {"chemical_potentials_from_elements_at_0_K_eV": {"Se": -0.07}, "in_equilibrium_with": ["the phases into which the crystal would decompose, in its place", "solid ZnSe from the Materials Project", "solid MgSe₂ from the Materials Project"], "adds_to_formation_energy_eV": 1.59}, "unpaired_electrons": {"+2": 0, "0": 0, "-1": 1}, "capture_of_a_carrier": {"charge_before": 1, "captures": "electron", "zero_phonon_line_eV": 1.67, "relaxation_energy_eV": 1.17, "mean_phonon_energy_meV": 16, "huang_rhys_factor": 75.1, "classical_barrier_to_nonradiative_capture_eV": 0.05, "emission_peak_if_radiative_eV": null, "emission_width_at_300_K_eV": null}}, "structure": {"cell": {"a": 5.8, "c": 11.514}, "sites": [["Mg", "4a", 0, 0, 0], ["Zn", "4b", 0, 0, 0.5], ["Se", "8d", 0.2657, 0.25, 0.125]], "relaxed_in": "r²SCAN+rVV10", "starting_structure": "a calculated one from the Alexandria database"}, "ground_state": {"method": "r²SCAN+rVV10", "program": "our DFT code", "energy_above_hull_meV_per_atom": 25, "magnetic_order": "none"}, "notes_on_the_results": {"notes": ["Aligned by the mean electrostatic potential, HSE06's valence-band top lies 0.34 eV below r²SCAN+rVV10's, and its conduction-band bottom 0.15 eV above r²SCAN+rVV10's, whose gap is 2.57 eV with the supercell's settings. Unless it is said below, a deep level stays put while those edges move, so its depth changes by that edge's shift.", "The level (+2/0) takes more than one electron at once (negative U), and there the charge +1 lies 0.17 eV higher.", "At a charge of +2, its 2 nearest Zn (at first 2.45 Å away) move about 0.65 Å outwards, and its 2 nearest Mg (at first 2.56 Å away) move about 0.6 Å outwards. At a charge of 0, its 2 nearest Zn (at first 2.45 Å away) move about 0.6 Å inwards, and its 2 nearest Mg (at first 2.56 Å away) move about 0.15 Å inwards. At a charge of −1, with one unpaired electron and 53% of the atoms' spin on two Zn and two Mg, its 2 nearest Zn (at first 2.45 Å away) move by 0.5 to 0.7 Å inwards, and its 2 nearest Mg (at first 2.56 Å away) move about 0.3 Å inwards.", "These energies put the crystal 25 meV per atom above its competing phases of other formulas, which is within the functional's error, so it is taken as level with them, which narrows the chemical potentials' range or fixes them.", "At a charge of +1 the defect can capture an electron from the conduction-band bottom, which frees 1.67 eV. The atoms then move, by 13.1 amu^½ Å in mass-weighted distance, and give 1.17 eV to phonons, so the emission peaks at 0.50 eV. Of that relaxation, 0.12 eV is the correction for the cell's size, mostly for the ions' polarisation beyond it. The motion and its forces are only those within the cell. By the forces that set off that motion, the phonons' mean energy is 16 meV, and so the Huang–Rhys factor is 75. That makes the band 0.32 eV wide at half its height in the cold, and 0.59 eV at 300 K. The two states' parabolas cross 0.05 eV up, which is the classical barrier to capture without light. Any error in HSE06's gap passes into these energies. This capture is at the level (+1/0), 1.39 eV above the valence-band top and 1.67 eV below the conduction-band bottom. That isn't among the levels above, since the state at a charge of +1 misses being stable by 0.17 eV where it comes nearest. In that state, with one unpaired electron and 44% of the atoms' spin on two Mg and two Se, its 2 nearest Zn (at first 2.45 Å away) move about 0.45 Å outwards, and its 2 nearest Mg (at first 2.56 Å away) move about 0.15 Å inwards. Stiff modes rule the phonons' mean energy, so the Huang–Rhys factor is a lower bound. By these energies so much of what the capture frees goes to phonons that it would hardly give light, so its peak and width are only for information. In our tests in GaN, this method's emission peaks were 0.15 to 0.9 eV too low.", "With the Fermi level less than 0.32 eV above the valence-band top its energy is below zero, so it would form until it had pushed the Fermi level back.", "HSE06 often makes so wide a gap too narrow, by a few tenths of an eV or, in the widest, by over 2 eV, so levels may lie further from one edge or both than is given, and one just inside the true gap may be missed. The edges' error also passes into the formation energies of charged states, and of those with a shallow or localised carrier.", "Another form of this crystal is 1 meV per atom lower, so this one may be unstable to a distortion that this supercell can't hold."]}, "run_times": {"this_property": ["Our DFT code, r²SCAN single point, 2 runs (8 atoms): 7 s (75 k-points) and 12 s (200 k-points) on 4 vCPUs (AMD EPYC).", "Our DFT code, r²SCAN single point with band energies, 3 runs (8 atoms): from 9 s (75 k-points, bands at 3 k-points) to 16 s (75 k-points, bands at 49 k-points) on 4 vCPUs (AMD EPYC), summing to 34 s.", "Our DFT code, HSE06 single point (8 atoms, 75 k-points): 32 s on 16 vCPUs (AMD EPYC).", "Our DFT code, r²SCAN DFPT Γ-point phonons, permittivity and Born charges with their ground state (8 atoms, 75 k-points, further k-points of its own for the field's response): 28 s on 16 vCPUs (AMD EPYC).", "pydefect, finite-size charge corrections, 15 runs: 2 to 3 s each on 4 vCPUs, summing to 35 s.", "Its runs, timed or not, include those on the perfect crystal, and any on an element, but not those behind its hull of competing phases."]}}